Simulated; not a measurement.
{"material": "amorphous SiO₂/largely crystalline HfO₂ with an oxide layer of 75% Sc and 25% Y", "family": "dipole layers between amorphous silica and largely crystalline hafnia", "design": {"dopant": "Y", "codopant": "Sc", "share": 75}, "added_cations_1e14_per_cm2": {"Sc": 5.44, "Y": 1.81}, "method": "Learned potentials made this structure. NEP89 quenched the two films, and PET-MAD relaxed them, and then, with every mass set to 25 u, melted the middle of the stack at 5000 K, held it at 3200 K for 4.5 ps, cooled it to 1400 K in 9 ps and then to 100 K, and relaxed it. r²SCAN at 500 eV (PAW, Γ point, dipole correction) then relaxed it for up to 12 steps, towards 0.12 eV/Å. Atoms tagged 0 stayed where the potentials put them, and those tagged 2 moved as one body. The undoped stacks' and crystalline oxides' values were calculated beforehand in the DFT code, with the same PAW files. A threshold shift is the vacuum step of a blank, which is the same stack with a layer of HfO₂, less this stack's.", "check_against_measurements": "This method missed its check: for six elements, differences between mean shifts were 0.32 V off, where 0.25 was allowed and predicting no change gives 0.44. That supports a large change's direction, and not its size. The other quantities are unchecked. Measured with Sc alone, in other stacks: −0.05 V for a whole film of its oxide, with fixed charge taken out (Adachi et al., ECS Transactions 11(4), 157, 2007). Measured with Y alone, in other stacks: −0.14 V for 0.1 nm of its oxide, and −0.22 V for 0.7 nm (Zheng et al., IEEE Transactions on Electron Devices, 2022).", "limits": "There is no silicon channel, gate metal or fixed charge, and the layer was put at the interface by hand. The potentials have no explicit long-range electrostatics. PET-MAD's energies favour large dipoles more than r²SCAN's do, so it probably exaggerates differences between layers. The slab's free faces can set its gap. The melt's height is fixed by an assumed volume for each oxide, which the added thickness mostly repeats.", "note": "This is one small glass. Its step scatters from glass to glass by 0.6 to 1.2 V, depending on the layer, so only the mean of many is a prediction. A state's shares are as the DFT code divides it among the atoms, and another division would give other shares.", "zero_of_the_shifts": "The blank only adds HfO₂ to HfO₂, which should shift nothing, yet its vacuum step lies 0.26 ± 0.05 V from that of the stack with no layer, for an unknown cause. So the zero of these shifts is unsure by about that much, and those from the blank were mostly more negative than the measured ones. This layer's mean shift is negative from the blank and positive from the stack with no layer, so the calculation doesn't show which way it moves a threshold.", "threshold_shift_of_all_cells_V": {"mean": -0.136, "standard_error": 0.066, "cells": 128, "mean_from_the_stack_with_no_layer": 0.129}, "r2SCAN": {"vacuum_step_hafnia_less_silica_eV": -1.207, "slab_gap_eV": 4.342, "highest_filled_state_shares": {"O": 0.95, "Si": 0.0, "Hf": 0.05, "Y": 0.0, "Sc": 0.0}, "lowest_empty_state_shares": {"O": 0.29, "Si": 0.01, "Hf": 0.25, "Y": 0.0, "Sc": 0.44}, "threshold_shift_V": -0.689, "largest_force_left_eV_per_angstrom": 0.062, "dopants": {"Sc": {"effective_coordination_number": 5.31, "oxygen_bond_angstrom": 2.089, "share_of_its_oxygens_on_Si": 0.54, "share_of_its_oxygens_on_Hf": 0.62}, "Y": {"effective_coordination_number": 4.17, "oxygen_bond_angstrom": 2.205, "share_of_its_oxygens_on_Si": 0.75, "share_of_its_oxygens_on_Hf": 0.25}}, "Si_O_Si_bridges": 37, "oxygens_on_one_Si": 23, "O_O_bonds": 0}, "structure_from_the_learned_potentials": {"cell_angstrom": [10.5, 10.5, 29.0], "elements": "O O O O Si Si O Si Si Si Si O O Si O O O O Si O O O Si O O O Si Si O Si Si Si Si O O O O Si O O O Si O Si O O O O Si O O O O O O Si Si O Si O O O O O Si O O O O Si O O Hf O O O O O O O O O O O O O O Hf O Hf O Hf O O Hf O O O O O Hf Hf O Hf O O O O O Hf O Hf Hf Hf O Hf O Hf O Hf O O O O O O Hf Hf Hf O Hf O O O Hf Hf Hf O O O O Hf Hf O O Y O O O O Sc O O Sc O O Sc Sc Y O Sc O O Sc", "tags": "11100110101111110100100100100100010101110111101110000011010011101010010111211112112221122211221212112121222222211222121212121112221211212112111211111111111111111111", "positions_angstrom": [[1.181, 2.629, 9.964], [8.679, 6.001, 12.949], [6.629, 5.804, 16.926], [1.158, 9.436, 7.356], [10.282, 9.322, 8.162], [4.353, 7.91, 16.295], [5.716, 0.868, 14.433], [3.871, 9.848, 6.67], [1.37, 4.947, 12.911], [7.702, 5.45, 6.622], [3.96, 0.146, 9.55], [0.716, 7.372, 16.709], [1.628, 4.932, 11.302], [9.317, 10.496, 12.774], [4.834, 9.935, 12.655], [0.026, 4.025, 13.137], [6.388, 6.367, 6.422], [9.669, 8.944, 12.5], [8.786, 3.986, 9.015], [4.925, 8.612, 6.5], [10.171, 4.693, 9.49], [4.45, 1.598, 8.992], [5.206, 7.167, 7.183], [8.846, 1.013, 11.553], [5.641, 7.363, 8.748], [8.546, 9.056, 5.582], [0.703, 0.902, 14.645], [4.771, 2.083, 7.478], [7.656, 3.997, 5.887], [1.24, 4.245, 9.866], [1.164, 9.407, 5.744], [3.706, 4.853, 8.078], [9.131, 0.048, 5.985], [4.711, 5.077, 9.404], [3.899, 6.18, 7.143], [8.04, 3.229, 10.283], [9.299, 10.493, 7.615], [7.792, 2.317, 11.609], [6.328, 1.641, 11.872], [7.413, 2.36, 16.29], [9.624, 7.906, 7.702], [9.009, 4.491, 13.427], [2.122, 1.625, 14.757], [3.193, 2.712, 14.169], [5.26, 9.88, 10.165], [0.422, 7.996, 5.336], [2.748, 0.254, 10.593], [6.907, 6.101, 10.675], [5.476, 6.397, 10.042], [3.931, 3.467, 7.247], [6.352, 2.299, 7.346], [4.395, 0.877, 6.435], [0.125, 0.099, 5.279], [2.744, 9.601, 5.485], [4.162, 2.939, 15.455], [5.211, 1.045, 12.917], [9.46, 7.758, 6.066], [3.926, 2.029, 12.894], [7.792, 2.586, 6.693], [8.871, 6.288, 5.846], [4.717, 7.453, 11.122], [8.795, 4.724, 15.057], [8.372, 0.132, 14.064], [8.246, 1.367, 5.703], [5.384, 8.916, 11.46], [8.867, 2.793, 7.904], [1.116, 6.396, 13.532], [2.251, 5.004, 8.777], [7.91, 5.144, 8.227], [7.331, 5.878, 18.515], [3.472, 9.816, 8.258], [0.018, 9.649, 9.719], [2.056, 2.402, 18.324], [8.081, 3.284, 12.884], [1.486, 9.508, 23.719], [5.738, 9.385, 19.814], [8.944, 9.932, 17.674], [6.714, 10.054, 16.279], [8.389, 5.881, 20.065], [6.729, 6.009, 23.721], [10.106, 1.902, 15.346], [0.378, 6.031, 19.357], [1.801, 7.757, 21.902], [9.544, 9.512, 23.669], [9.541, 6.016, 23.676], [5.203, 8.176, 17.705], [0.42, 9.136, 19.183], [5.582, 0.76, 23.29], [4.331, 4.267, 21.709], [8.173, 6.013, 22.199], [3.257, 9.65, 20.082], [4.228, 7.958, 19.607], [4.331, 0.76, 21.704], [7.057, 4.262, 21.906], [9.3, 3.388, 16.51], [7.056, 0.761, 21.905], [3.263, 5.979, 19.942], [4.287, 6.02, 23.667], [8.326, 4.479, 18.133], [0.546, 2.424, 19.72], [5.585, 4.261, 23.293], [4.702, 0.774, 19.65], [7.055, 7.761, 21.908], [4.536, 4.198, 19.57], [1.804, 0.76, 21.902], [9.583, 0.761, 21.715], [9.543, 2.511, 23.67], [6.73, 9.511, 23.721], [1.802, 4.263, 21.896], [2.919, 9.509, 22.185], [4.288, 9.512, 23.658], [9.93, 0.544, 19.278], [1.502, 9.198, 17.276], [0.339, 0.759, 23.296], [9.582, 4.263, 21.716], [5.581, 7.76, 23.294], [6.351, 0.801, 18.337], [0.339, 4.26, 23.297], [1.072, 0.666, 17.867], [0.336, 7.758, 23.3], [9.143, 1.878, 17.898], [1.485, 6.006, 23.72], [8.453, 9.503, 20.041], [1.486, 2.513, 23.713], [5.908, 5.748, 19.351], [3.052, 4.266, 17.967], [4.877, 4.742, 16.252], [2.922, 6.011, 22.188], [8.171, 9.511, 22.198], [4.288, 2.512, 23.658], [9.837, 4.102, 19.634], [6.73, 2.511, 23.717], [2.586, 7.851, 18.397], [3.155, 2.515, 20.023], [8.173, 2.511, 22.196], [9.584, 7.724, 19.639], [2.92, 2.512, 22.183], [5.694, 2.575, 20.064], [8.469, 2.629, 20.144], [9.584, 7.758, 21.715], [0.472, 3.98, 17.586], [1.892, 6.029, 18.01], [7.018, 9.308, 18.22], [4.331, 7.759, 21.706], [5.732, 5.057, 14.573], [10.332, 7.8, 14.535], [3.773, 1.232, 17.858], [7.993, 7.416, 18.285], [6.885, 8.682, 12.075], [8.184, 7.997, 14.861], [5.473, 1.457, 16.413], [0.56, 9.921, 15.352], [2.532, 4.109, 13.714], [0.918, 0.777, 10.612], [3.208, 9.048, 16.164], [5.514, 3.516, 17.742], [6.65, 9.326, 14.352], [8.51, 0.584, 16.127], [8.442, 7.372, 11.33], [3.664, 6.394, 16.492], [7.162, 2.607, 18.608], [5.438, 7.848, 15.081], [0.336, 0.693, 13.036], [7.154, 6.283, 15.037]]}, "structure_after_r2SCAN": {"cell_angstrom": [10.5, 10.5, 29.0], "elements": "O O O O Si Si O Si Si Si Si O O Si O O O O Si O O O Si O O O Si Si O Si Si Si Si O O O O Si O O O Si O Si O O O O Si O O O O O O Si Si O Si O O O O O Si O O O O Si O O Hf O O O O O O O O O O O O O O Hf O Hf O Hf O O Hf O O O O O Hf Hf O Hf O O O O O Hf O Hf Hf Hf O Hf O Hf O Hf O O O O O O Hf Hf Hf O Hf O O O Hf Hf Hf O O O O Hf Hf O O Y O O O O Sc O O Sc O O Sc Sc Y O Sc O O Sc", "tags": "11100110101111110100100100100100010101110111101110000011010011101010010111211112112221122211221212112121222222211222121212121112221211212112111211111111111111111111", "positions_angstrom": [[1.198, 2.622, 9.906], [8.761, 5.88, 12.739], [6.81, 5.749, 16.703], [1.158, 9.436, 7.356], [10.282, 9.322, 8.162], [4.536, 7.86, 16.089], [5.856, 0.818, 14.293], [3.871, 9.848, 6.67], [1.452, 4.871, 12.844], [7.702, 5.45, 6.622], [3.994, 0.135, 9.537], [0.886, 7.346, 16.559], [1.704, 4.913, 11.247], [9.437, 10.418, 12.608], [4.894, 9.89, 12.567], [0.12, 3.917, 13.001], [6.388, 6.367, 6.422], [9.767, 8.865, 12.36], [8.786, 3.986, 9.015], [4.925, 8.612, 6.5], [10.173, 4.689, 9.5], [4.45, 1.598, 8.992], [5.206, 7.167, 7.183], [8.954, 0.961, 11.413], [5.641, 7.363, 8.748], [8.546, 9.056, 5.582], [0.865, 0.832, 14.452], [4.771, 2.083, 7.478], [7.656, 3.997, 5.887], [1.25, 4.234, 9.837], [1.164, 9.407, 5.744], [3.706, 4.853, 8.078], [9.131, 0.048, 5.985], [4.722, 5.063, 9.388], [3.899, 6.18, 7.143], [8.051, 3.221, 10.261], [9.299, 10.493, 7.615], [7.876, 2.238, 11.533], [6.432, 1.532, 11.745], [7.615, 2.313, 16.101], [9.624, 7.906, 7.702], [9.11, 4.404, 13.28], [2.294, 1.523, 14.574], [3.333, 2.659, 14.033], [5.31, 9.853, 10.089], [0.422, 7.996, 5.336], [2.806, 0.234, 10.606], [6.931, 6.08, 10.628], [5.49, 6.375, 10.026], [3.931, 3.467, 7.247], [6.352, 2.299, 7.346], [4.395, 0.877, 6.435], [0.125, 0.099, 5.279], [2.744, 9.601, 5.485], [4.3, 2.879, 15.314], [5.31, 0.986, 12.798], [9.46, 7.758, 6.066], [4.074, 2.023, 12.746], [7.792, 2.586, 6.693], [8.871, 6.288, 5.846], [4.75, 7.427, 11.112], [8.93, 4.695, 14.899], [8.518, 0.082, 13.904], [8.246, 1.367, 5.703], [5.448, 8.883, 11.379], [8.867, 2.793, 7.904], [1.183, 6.293, 13.498], [2.251, 5.004, 8.777], [7.91, 5.144, 8.227], [7.544, 5.821, 18.277], [3.472, 9.816, 8.258], [0.041, 9.632, 9.711], [2.274, 2.349, 18.104], [8.178, 3.162, 12.831], [1.735, 9.454, 23.49], [5.971, 9.311, 19.608], [9.175, 9.86, 17.464], [6.925, 10.003, 16.096], [8.611, 5.84, 19.836], [6.978, 5.955, 23.492], [10.283, 1.847, 15.135], [0.599, 5.978, 19.153], [2.05, 7.703, 21.673], [9.793, 9.458, 23.44], [9.789, 5.963, 23.447], [5.406, 8.124, 17.485], [0.646, 9.099, 18.999], [5.83, 0.706, 23.061], [4.58, 4.213, 21.48], [8.422, 5.959, 21.97], [3.491, 9.604, 19.848], [4.454, 7.902, 19.381], [4.58, 0.706, 21.475], [7.306, 4.208, 21.677], [9.504, 3.341, 16.302], [7.305, 0.707, 21.676], [3.494, 5.92, 19.717], [4.536, 5.966, 23.438], [8.536, 4.429, 17.915], [0.78, 2.381, 19.505], [5.834, 4.207, 23.064], [4.933, 0.709, 19.431], [7.304, 7.708, 21.679], [4.762, 4.132, 19.354], [2.053, 0.706, 21.673], [9.832, 0.707, 21.486], [9.792, 2.457, 23.441], [6.979, 9.458, 23.492], [2.05, 4.21, 21.667], [3.168, 9.455, 21.956], [4.537, 9.458, 23.43], [10.15, 0.505, 19.072], [1.714, 9.158, 17.098], [0.587, 0.705, 23.068], [9.831, 4.21, 21.488], [5.83, 7.707, 23.065], [6.58, 0.74, 18.147], [0.588, 4.206, 23.068], [1.281, 0.624, 17.655], [0.585, 7.704, 23.071], [9.355, 1.824, 17.684], [1.734, 5.952, 23.491], [8.68, 9.44, 19.819], [1.735, 2.459, 23.484], [6.131, 5.681, 19.124], [3.265, 4.219, 17.749], [5.048, 4.684, 16.072], [3.17, 5.957, 21.959], [8.42, 9.457, 21.969], [4.537, 2.458, 23.429], [10.069, 4.057, 19.411], [6.979, 2.457, 23.488], [2.797, 7.805, 18.202], [3.39, 2.455, 19.792], [8.422, 2.457, 21.967], [9.812, 7.673, 19.404], [3.169, 2.459, 21.954], [5.931, 2.524, 19.862], [8.715, 2.576, 19.919], [9.832, 7.704, 21.486], [0.68, 3.915, 17.37], [2.118, 5.987, 17.81], [7.236, 9.241, 18.01], [4.579, 7.706, 21.477], [5.85, 4.978, 14.374], [10.468, 7.766, 14.426], [3.994, 1.159, 17.647], [8.211, 7.352, 18.045], [6.974, 8.664, 11.934], [8.32, 7.925, 14.665], [5.668, 1.422, 16.245], [0.723, 9.866, 15.167], [2.622, 4.045, 13.636], [0.978, 0.767, 10.555], [3.396, 9.0, 15.958], [5.718, 3.435, 17.533], [6.812, 9.278, 14.191], [8.71, 0.539, 15.953], [8.525, 7.32, 11.181], [3.844, 6.348, 16.29], [7.381, 2.552, 18.407], [5.604, 7.785, 14.868], [0.466, 0.615, 12.849], [7.28, 6.215, 14.79]]}, "run_times": ["melt and quench of 2 cells with the learned potential PET-MAD, 64 runs (164 atoms): 3,015 to 5,520 s each on 4 vCPUs (AMD EPYC, Intel Xeon).", "r²SCAN relaxation, 128 runs (164 atoms): 101 to 997 s each on 16 vCPUs (AMD EPYC, Intel Xeon).", "HSE06 single point, 4 runs (164 atoms): 421 to 898 s each on 16 vCPUs (AMD EPYC, Intel Xeon)."]}